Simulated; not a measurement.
{"subject": "A step of wet etching: the Si–Si bond of SiH₂(OH)–Si(SiH₃)₃, attacked in water by HF₂⁻, with 3 further water molecules", "context": "The cluster is a free molecule that stands for one site of silicon, with no lattice to hold it. The etchant is met in buffered and dilute HF. Clusters and etchants are crossed systematically, so this needn't be a workable etch, and one step's rate isn't a film's etch rate.", "cluster_smiles": "O[SiH2:1][Si:2]([SiH3])([SiH3])[SiH3]", "etchant_smiles": "[F-:3].F", "numbered_atoms": "1 is the centre, 2 leaves it, and 3 or an atom like it attacks. Protons on N, O, S and halogens are free to move, so the names are of the starting forms.", "total_charge": -1, "method": {"search": "A learned potential (OrbMol-v2), with a correction for the solvent that we fitted to DFT, searched at random for the complexes, intermediates and saddles, with protons passing directly or by way of the other molecules. It kept only paths on which the named etchant breaks the named bond, though a water may bind the centre too, and which leave the cluster's other bonds whole. So an attack by another of the molecules, on another bond or on a capping group may be faster. Most of that search ran on a quicker network that we taught to copy the potential, which then refined the lowest. All structures are closed shells, so no path by way of radicals, or of the solid's own electrons and holes, was searched.", "structures_and_vibrations": "B3LYP-D4 in PySCF, in a C-PCM continuum of water with SMD's radii (but at least 2 Å for metals), then converged the lowest candidates, followed each saddle downhill to both its ends by relaxations in short steps, and gave the vibrations, by differences of its forces. Its basis is def2-SVP on H to F, and def2-TZVP on heavier atoms without the main groups' f functions, with diffuse functions on N, chalcogens and halogens. Every structure, vibration and energy here is from DFT or beyond. ", "energies": "Final energies are single points by PySCF, in the def2-TZVPD basis with density fitting, in SMD's continuum of water at 25 °C, with SMD18's radii for Br and I and at least 2 Å for each metal. Elements past Kr have def2's scalar-relativistic core potentials, and there is no other relativity, no spin–orbit coupling and no counterpoise correction. The second continuum is C-PCM, with 1.2 times the van der Waals radii (1.32 Å for H, and at least 2.4 Å for metals) and no surface tensions. The values in a vacuum are on the same structures. There most ions with two or more negative charges don't bind their last electrons, which only the basis holds in. CCSD(T) is a composite estimate of its basis limit in a vacuum, with ωB97M-V's solvation energy added: Hartree–Fock in quadruple zeta, MP2's correlation extrapolated from triple and quadruple zeta (both by PySCF), and Psi4's DLPNO-CCSD(T) less its local MP2 in triple zeta, with its normal cut-offs, but for a tight one on pairs and looser ones on triples. The bases are jun-cc-pV(n+d)Z for H, B to F and Al to Cl, cc-pwCVnZ for the d block, and aug-cc-pwCVnZ less its highest diffuse shell for the heavier p block, with core potentials from Cu on. The d block's outer cores and the heavier p block's d shells are correlated, and other cores are frozen. On 14 small reactions of ours, the local approximation was 0.014 eV (0.6% of their mean size) from canonical CCSD(T) on average, and at most 0.04 eV (3%), and bound every complex a little too weakly.", "charges_and_bond_orders": "Charges, Wiberg's bond orders (both in intrinsic atomic orbitals) and frontier levels are ωB97M-V's in SMD. Atoms are numbered by their lines in that point's own structure, and angles are in degrees.", "free_energies": "A free energy adds to each method's energy the zero-point and thermal terms of a rigid rotor and harmonic oscillator, with Grimme's free-rotor entropy for soft modes, at 1 mol/L. Each state is the lowest arrangement that was found for it, with no symmetry number or entropy of conformers, so values are for one bond. Changes of conformer and of hydrogen bonds, the moves of protons away from an intermediate's centre or within the reactants' and products' complexes, and a metal's uptake of water are all taken to be fast.", "barriers_and_rates": "The barrier is the largest rise in free energy along the path, from the separate reactants, their complex, or any intermediate that is reached before that rise's top. B3LYP-D4, with estimated thermal terms, judges which minima off the path are so reached. But where such a minimum seemed deep enough to raise the barrier, and its way in lay within about 30 kJ/mol of that top, ωB97M-V at 25 °C settles it for all methods. Every method's barrier is along the path that is lowest by ωB97M-V, which needn't be its own lowest. Rates are Eyring's, with no tunnelling or recrossing. The continuum is that of pure water at 25 °C at every temperature, which is a rough stand-in for a hot or concentrated bath, and its own entropy is counted in the energy. Bringing molecules together costs a gas's entropy here, so a barrier from the separate reactants probably grows too fast with temperature, by roughly 15 kJ/mol in 100 K, and these rates give no reliable activation energy."}, "known_errors": "These calculations missed their check against measurements, in every method. On 31 measured rates of molecules in water, ωB97M-V's barriers are 13 kJ/mol (17%) off on average, which is over a hundredfold in rate. It orders 49 of 53 clearly different pairs of molecules' rates rightly, but its differences are about as far off as the measured ones are large. Against 19 etch rates of Si, Ge and their compounds, each taken as one site's barrier, it's 27 kJ/mol (30%) off, and orders only 16 of 21 clear pairs rightly, so it doesn't predict selectivities. Its 22 activation energies are 30 kJ/mol (51%) too low on average. No molecule tested an oxidation, fluoride's attack on Si, or any bond of Si or Ge but Si–O, and nothing tested HfO₂, ZrO₂, a low-k film or any III–V compound but AlN. For Si–Si and Si–H bonds, ωB97M-V's barriers are 4 kJ/mol (5%) off on average against five etch rates of silicon, in baths with no oxidant. In our own tests, three new searches in place of the one, with an earlier and less thorough way of following them up, moved 102 barriers by 4 kJ/mol (6%) on average, 13 of them by over 10, and by at most 26. Converging and vibrating the structures again in a triple-zeta basis on every atom moved 21 smaller cases' barriers by 1.2 kJ/mol (1.4%) on average, and by at most 4. The forces leave out the grid's response. Adding it, on a finer grid, moved 34 structures' free energies by 0.3 kJ/mol on average (0.4% of a typical barrier), and by at most 3.", "separate_reactants": {"about": "The zero of every level is the cluster alone at 1 mol/L, and the etchant together with its waters at 1 mol/L, each in the continuum. The etchant's waters are arranged as in a further search, for forms with fewer hydrogen bonds, whose softer vibrations lower the free energy. ", "cluster": {"centre": "Si2", "centre's_charge": 0.9, "centre's_neighbours": [{"atoms": "Si2–Si3", "group": "Si(Si)(Si)(Si), which leaves", "length_ang": 2.339, "bond_order": 0.96, "charge": -0.23}, {"atoms": "Si2–O1", "group": "OH", "length_ang": 1.668, "bond_order": 0.75, "charge": -0.91, "hydrogen_bonds_accepted": 0, "angle_from_the_leaving_atom": 106}, {"atoms": "Si2–H8", "group": "H", "length_ang": 1.489, "bond_order": 0.91, "charge": -0.17, "angle_from_the_leaving_atom": 111}, {"atoms": "Si2–H9", "group": "H", "length_ang": 1.489, "bond_order": 0.91, "charge": -0.17, "angle_from_the_leaving_atom": 111}], "highest_filled_eV": -9.664, "lowest_empty_eV": 0.653}, "etchant_with_its_waters": {"molecules": "HF₂⁻ + 3 H₂O", "highest_filled_eV": -11.33, "imaginary_modes_counted_as_real_per_cm": ["52i"]}}, "mechanism": "associative: the centre takes a new group, and the bond breaks afterwards", "lowest_path_found": [{"point": "the reactants' complex", "molecules": "Si₅H₁₂O + HF₂⁻ + 3 H₂O", "free_energy_at_25_C_kJ_per_mol": {"ωB97M-V": 28.3, "PBE0-D3(BJ)": 23.0, "r²SCAN-D4": 18.5, "LC-ωPBE-D3(BJ)": 31.0, "ωB97M-V in C-PCM": 27.5}, "energy_without_thermal_terms_by_ωB97M-V_kJ_per_mol": -41.6, "centre": "Si2", "centre's_charge": 0.9, "centre's_neighbours": [{"atoms": "Si2–Si3", "group": "Si(Si)(Si)(Si), which leaves", "length_ang": 2.347, "bond_order": 0.94, "charge": -0.25}, {"atoms": "Si2–O1", "group": "OH", "length_ang": 1.662, "bond_order": 0.75, "charge": -0.88, "hydrogen_bonds_accepted": 2, "angle_from_the_leaving_atom": 110}, {"atoms": "Si2–H13", "group": "H", "length_ang": 1.484, "bond_order": 0.93, "charge": -0.15, "angle_from_the_leaving_atom": 111}, {"atoms": "Si2–H14", "group": "H", "length_ang": 1.489, "bond_order": 0.91, "charge": -0.17, "angle_from_the_leaving_atom": 110}], "imaginary_modes_counted_as_real_per_cm": ["12i"]}, {"point": "saddle 1", "what": "Between the two ends of its descents, Si2–F8 forms, H25 moves from F8 to O11 and H29 moves from O11 to F7.", "unstable_mode_per_cm": "70i", "that_mode_mostly_changes": ["Si2–F8"], "free_energy_at_25_C_kJ_per_mol": {"ωB97M-V": 53.9, "PBE0-D3(BJ)": 57.2, "r²SCAN-D4": 49.2, "LC-ωPBE-D3(BJ)": 60.4, "ωB97M-V in C-PCM": 54.8}, "energy_without_thermal_terms_by_ωB97M-V_kJ_per_mol": -22.6, "centre": "Si2", "centre's_charge": 0.93, "centre's_neighbours": [{"atoms": "Si2–Si3", "group": "Si(Si)(Si)(Si), which leaves", "length_ang": 2.353, "bond_order": 0.91, "charge": -0.22}, {"atoms": "Si2–O1", "group": "OH", "length_ang": 1.716, "bond_order": 0.64, "charge": -0.97, "hydrogen_bonds_accepted": 0, "angle_from_the_leaving_atom": 102}, {"atoms": "Si2–F8", "group": "F", "length_ang": 2.2, "bond_order": 0.2, "charge": -0.68, "hydrogen_bonds_accepted": 1, "angle_from_the_leaving_atom": 80}, {"atoms": "Si2–H13", "group": "H", "length_ang": 1.48, "bond_order": 0.92, "charge": -0.17, "angle_from_the_leaving_atom": 116}, {"atoms": "Si2–H14", "group": "H", "length_ang": 1.484, "bond_order": 0.9, "charge": -0.19, "angle_from_the_leaving_atom": 117}], "other_changing_bonds": [{"atoms": "F7–H29", "length_ang": 1.064, "bond_order": 0.49}, {"atoms": "F8–H25", "length_ang": 1.419, "bond_order": 0.21}, {"atoms": "O11–H25", "length_ang": 1.037, "bond_order": 0.64}, {"atoms": "O11–H29", "length_ang": 1.311, "bond_order": 0.34}]}, {"point": "intermediate 1", "what": "an adduct", "molecules": "Si₅H₁₂OF⁻ + HF + 3 H₂O", "free_energy_at_25_C_kJ_per_mol": {"ωB97M-V": 35.2, "PBE0-D3(BJ)": 39.9, "r²SCAN-D4": 33.4, "LC-ωPBE-D3(BJ)": 40.6, "ωB97M-V in C-PCM": 29.9}, "energy_without_thermal_terms_by_ωB97M-V_kJ_per_mol": -44.5, "centre": "Si2", "centre's_charge": 0.96, "centre's_neighbours": [{"atoms": "Si2–Si3", "group": "Si(Si)(Si)(Si), which leaves", "length_ang": 2.372, "bond_order": 0.9, "charge": -0.24}, {"atoms": "Si2–O1", "group": "OH", "length_ang": 1.827, "bond_order": 0.49, "charge": -0.84, "hydrogen_bonds_accepted": 1, "angle_from_the_leaving_atom": 94}, {"atoms": "Si2–F7", "group": "F", "length_ang": 1.835, "bond_order": 0.37, "charge": -0.66, "hydrogen_bonds_accepted": 1, "angle_from_the_leaving_atom": 89}, {"atoms": "Si2–H13", "group": "H", "length_ang": 1.484, "bond_order": 0.9, "charge": -0.19, "angle_from_the_leaving_atom": 123}, {"atoms": "Si2–H14", "group": "H", "length_ang": 1.486, "bond_order": 0.9, "charge": -0.18, "angle_from_the_leaving_atom": 115}]}, {"point": "saddle 2", "what": "Between the two ends of its descents, Si2–Si3 breaks.", "unstable_mode_per_cm": "34i", "that_mode_mostly_changes": ["Si2–Si3"], "free_energy_at_25_C_kJ_per_mol": {"ωB97M-V": 39.0, "PBE0-D3(BJ)": 42.6, "r²SCAN-D4": 35.6, "LC-ωPBE-D3(BJ)": 62.9, "ωB97M-V in C-PCM": 33.8}, "energy_without_thermal_terms_by_ωB97M-V_kJ_per_mol": -41.1, "centre": "Si2", "centre's_charge": 1.32, "centre's_neighbours": [{"atoms": "Si2–Si3", "group": "Si(Si)(Si)(Si), which leaves", "length_ang": 2.991, "bond_order": 0.33, "charge": -0.46}, {"atoms": "Si2–O1", "group": "OH", "length_ang": 1.657, "bond_order": 0.73, "charge": -0.89, "hydrogen_bonds_accepted": 1, "angle_from_the_leaving_atom": 90}, {"atoms": "Si2–F7", "group": "F", "length_ang": 1.67, "bond_order": 0.52, "charge": -0.64, "hydrogen_bonds_accepted": 0, "angle_from_the_leaving_atom": 172}, {"atoms": "Si2–H13", "group": "H", "length_ang": 1.474, "bond_order": 0.86, "charge": -0.2, "angle_from_the_leaving_atom": 73}, {"atoms": "Si2–H14", "group": "H", "length_ang": 1.473, "bond_order": 0.86, "charge": -0.21, "angle_from_the_leaving_atom": 82}]}, {"point": "intermediate 2", "what": "an intermediate with the bond broken and a new group on the centre", "molecules": "Si₄H₉⁻ + SiH₃OF + HF + 3 H₂O", "free_energy_at_25_C_kJ_per_mol": {"ωB97M-V": 21.1, "PBE0-D3(BJ)": 24.7, "r²SCAN-D4": 17.0, "LC-ωPBE-D3(BJ)": 49.2, "ωB97M-V in C-PCM": 16.0}, "energy_without_thermal_terms_by_ωB97M-V_kJ_per_mol": -55.1, "centre": "Si2", "centre's_charge": 1.44, "centre's_neighbours": [{"atoms": "Si2–Si3", "group": "Si(Si)(Si)(Si), which leaves", "length_ang": 4.764, "bond_order": 0, "charge": -0.52}, {"atoms": "Si2–O1", "group": "OH", "length_ang": 1.627, "bond_order": 0.8, "charge": -0.91, "hydrogen_bonds_accepted": 1, "angle_from_the_leaving_atom": 63}, {"atoms": "Si2–F7", "group": "F", "length_ang": 1.63, "bond_order": 0.61, "charge": -0.6, "hydrogen_bonds_accepted": 0, "angle_from_the_leaving_atom": 146}, {"atoms": "Si2–H13", "group": "H", "length_ang": 1.474, "bond_order": 0.87, "charge": -0.21, "angle_from_the_leaving_atom": 57}, {"atoms": "Si2–H14", "group": "H", "length_ang": 1.471, "bond_order": 0.89, "charge": -0.19, "angle_from_the_leaving_atom": 108}]}, {"point": "saddle 3", "what": "Between the two ends of its descents, H12 moves from O1 to Si3.", "unstable_mode_per_cm": "1179i", "that_mode_mostly_changes": ["O1–H12", "Si3–H12"], "free_energy_at_25_C_kJ_per_mol": {"ωB97M-V": 40.5, "PBE0-D3(BJ)": 37.7, "r²SCAN-D4": 21.8, "LC-ωPBE-D3(BJ)": 59.2, "ωB97M-V in C-PCM": 32.2}, "energy_without_thermal_terms_by_ωB97M-V_kJ_per_mol": -21.5, "centre": "Si2", "centre's_charge": 1.43, "centre's_neighbours": [{"atoms": "Si2–Si3", "group": "Si(Si)(Si)(Si), which leaves", "length_ang": 4.112, "bond_order": 0, "charge": -0.35}, {"atoms": "Si2–O1", "group": "OH", "length_ang": 1.613, "bond_order": 0.86, "charge": -0.95, "hydrogen_bonds_accepted": 2, "angle_from_the_leaving_atom": 41}, {"atoms": "Si2–F7", "group": "F", "length_ang": 1.636, "bond_order": 0.59, "charge": -0.61, "hydrogen_bonds_accepted": 0, "angle_from_the_leaving_atom": 104}, {"atoms": "Si2–H13", "group": "H", "length_ang": 1.479, "bond_order": 0.88, "charge": -0.2, "angle_from_the_leaving_atom": 147}, {"atoms": "Si2–H14", "group": "H", "length_ang": 1.48, "bond_order": 0.87, "charge": -0.21, "angle_from_the_leaving_atom": 75}], "other_changing_bonds": [{"atoms": "O1–H12", "length_ang": 1.258, "bond_order": 0.38}, {"atoms": "Si3–H12", "length_ang": 1.832, "bond_order": 0.53}]}, {"point": "the products' complex", "molecules": "SiH₃OF₂⁻ + Si₄H₁₀ + 3 H₂O", "free_energy_at_25_C_kJ_per_mol": {"ωB97M-V": -89.2, "PBE0-D3(BJ)": -59.5, "r²SCAN-D4": -79.4, "LC-ωPBE-D3(BJ)": -68.1, "ωB97M-V in C-PCM": -90.8}, "energy_without_thermal_terms_by_ωB97M-V_kJ_per_mol": -164.3, "centre": "Si2", "centre's_charge": 1.45, "centre's_neighbours": [{"atoms": "Si2–Si3", "group": "SiH(Si)(Si)(Si), which leaves", "length_ang": 4.292, "bond_order": 0, "charge": 0.0}, {"atoms": "Si2–O1", "group": "OH", "length_ang": 1.694, "bond_order": 0.67, "charge": -0.88, "hydrogen_bonds_accepted": 1}, {"atoms": "Si2–F7", "group": "F", "length_ang": 1.762, "bond_order": 0.43, "charge": -0.65, "hydrogen_bonds_accepted": 1}, {"atoms": "Si2–F8", "group": "F", "length_ang": 1.748, "bond_order": 0.46, "charge": -0.69, "hydrogen_bonds_accepted": 0}, {"atoms": "Si2–H13", "group": "H", "length_ang": 1.485, "bond_order": 0.84, "charge": -0.26}, {"atoms": "Si2–H14", "group": "H", "length_ang": 1.486, "bond_order": 0.85, "charge": -0.24}]}], "barrier": {"at_25_C_kJ_per_mol": {"ωB97M-V": 53.9, "PBE0-D3(BJ)": 57.2, "r²SCAN-D4": 49.2, "LC-ωPBE-D3(BJ)": 62.9, "ωB97M-V in C-PCM": 54.8}, "range_over_the_methods_kJ_per_mol": 13.7, "that_range_as_percent_of_ωB97M-V's_barrier": 25, "by_ωB97M-V_it_runs": "from the separate reactants to saddle 1", "its_parts_by_ωB97M-V_kJ_per_mol": {"energy_in_a_vacuum": -69.2, "the_continuum": 46.6, "zero_point_energy": 10.8, "thermal_enthalpy": -6.6, "minus_T_times_entropy": 72.3}, "the_same_rise_by_the_structures'_B3LYP-D4_kJ_per_mol": 65.7}, "rates": [{"celsius": 25, "barrier_by_ωB97M-V_kJ_per_mol": 53.9, "log10_of_the_rate_per_second_with_1_mol_per_L_of_etchant": {"ωB97M-V": 3.3, "PBE0-D3(BJ)": 2.8, "r²SCAN-D4": 4.2, "LC-ωPBE-D3(BJ)": 1.8, "ωB97M-V in C-PCM": 3.2}, "log10_of_the_dilute_rate_constant_from_the_separate_reactants_by_ωB97M-V_L_per_mol_s": 3.3}, {"celsius": 80, "barrier_by_ωB97M-V_kJ_per_mol": 66.4, "log10_of_the_rate_per_second_with_1_mol_per_L_of_etchant": {"ωB97M-V": 3.0, "PBE0-D3(BJ)": 2.6, "r²SCAN-D4": 3.7, "LC-ωPBE-D3(BJ)": 1.7, "ωB97M-V in C-PCM": 2.9}}], "net_reaction": {"about": "That bond's reaction with the neutral reagent, between separate molecules in the continuum with no explicit water, each at 1 mol/L but for water, which is pure. Against eight measured equilibria, ωB97M-V's net reactions are 28 kJ/mol (109%) too favourable for the four in which HF replaces a borate's OH, and 6 (47%) off on average for the rest. Against the NBS tables (Wagman et al., J. Phys. Chem. Ref. Data 11, Suppl. 2, 1982), ωB97M-V in SMD hydrates a lone HF 14 kJ/mol (43%) too weakly, and a water 4 kJ/mol (16%) too strongly, which by itself makes the side with HF too high.", "smiles": "F + O[SiH2][Si]([SiH3])([SiH3])[SiH3] >> O[SiH2]F + [SiH3][SiH]([SiH3])[SiH3]", "free_energy_at_25_C_kJ_per_mol": {"ωB97M-V": -138.2, "PBE0-D3(BJ)": -115.4, "r²SCAN-D4": -133.1, "LC-ωPBE-D3(BJ)": -121.6, "CCSD(T)": -133.6, "ωB97M-V in C-PCM": -139.7}, "energy_without_thermal_terms_by_ωB97M-V_kJ_per_mol": -127.9}, "other_saddles_or_held_points": {"about": "These are the structures' own B3LYP-D4 energies, with no thermal terms, above the reactants' complex. None is on the paths above.", "list": [{"between": ["the products' complex", "an intermediate with the bond broken and a new group on the centre"], "is_a_saddle": true, "energy_kJ_per_mol": 33.4, "changing_bonds_ang": ["O–H 1.29", "Si–H 1.81"]}, {"between": ["an intermediate with the bond broken and a new group on the centre", "an adduct"], "is_a_saddle": true, "energy_kJ_per_mol": 38.7, "changing_bonds_ang": ["Si–Si 3.08"]}]}, "starts_in_the_search": 9115, "series": ["SiH₂(OH) bound to a larger piece of Si or SiGe, in which what changes is the group that leaves", "SiH₂(OH)–Si(SiH₃)₃ with each etchant"], "structures_ang": {"the separate cluster": ["O 1.822 -0.106 2.356", "Si 1.155 -1.218 1.306", "Si -0.151 0.014 -0.194", "Si -1.883 1.068 0.984", "Si 1.201 1.629 -1.225", "Si -1.049 -1.424 -1.813", "H 2.390 -0.429 3.073", "H 2.227 -1.968 0.597", "H 0.332 -2.208 2.053", "H -2.735 0.057 1.664", "H -2.736 1.860 0.059", "H -1.326 1.985 2.014", "H 0.416 2.407 -2.219", "H 2.340 0.979 -1.926", "H 1.745 2.571 -0.212", "H -1.889 -2.471 -1.175", "H 0.038 -2.091 -2.579", "H -1.894 -0.655 -2.764"], "the reactants' complex": ["O 0.352 -0.212 -1.365", "Si 0.061 1.406 -1.120", "Si -0.563 1.800 1.108", "Si 0.799 0.486 2.492", "Si -0.252 4.065 1.629", "Si -2.818 1.246 1.430", "F 0.002 -4.344 -1.030", "F 1.988 -3.770 -2.011", "O 1.158 -1.703 -3.638", "O -1.171 -2.065 -0.284", "O 2.682 -1.604 -0.453", "H -0.274 -0.891 -0.968", "H 1.330 2.103 -1.446", "H -0.992 1.899 -2.051", "H 0.554 0.811 3.923", "H 2.233 0.739 2.193", "H 0.520 -0.958 2.284", "H -0.695 4.343 3.021", "H 1.184 4.433 1.509", "H -1.037 4.927 0.706", "H -3.685 2.150 0.627", "H -3.087 -0.154 1.014", "H -3.192 1.392 2.862", "H 0.966 -4.084 -1.507", "H 0.867 -1.093 -2.928", "H 1.487 -2.481 -3.141", "H -0.793 -2.934 -0.564", "H -2.087 -2.063 -0.599", "H 2.525 -2.417 -0.979", "H 1.936 -1.027 -0.711"], "saddle 1": ["O 0.856 2.133 -1.691", "Si 1.304 1.373 -0.219", "Si -0.781 0.880 0.755", "Si -0.723 1.082 3.084", "Si -2.430 2.317 -0.089", "Si -1.589 -1.273 0.302", "F 2.258 -2.818 -0.566", "F 1.974 0.483 1.679", "O -0.517 0.264 -3.231", "O 0.677 -2.150 -2.679", "O 2.182 -1.964 1.648", "H 0.360 1.535 -2.295", "H 2.041 2.515 0.368", "H 2.115 0.233 -0.714", "H -0.171 -0.133 3.740", "H -2.097 1.278 3.631", "H 0.084 2.255 3.515", "H -3.746 2.099 0.577", "H -2.067 3.748 0.110", "H -2.634 2.107 -1.549", "H -2.768 -1.564 1.166", "H -0.574 -2.327 0.562", "H -2.036 -1.402 -1.112", "H 1.232 -2.327 -1.887", "H 2.103 -0.931 1.668", "H -1.419 0.205 -2.880", "H -0.097 -0.599 -2.994", "H 1.228 -2.412 -3.432", "H 2.230 -2.423 0.422", "H 3.005 -2.186 2.111"], "intermediate 1": ["O -2.093 -0.324 1.353", "Si -1.734 -0.286 -0.439", "Si 0.537 -0.922 -0.183", "Si 0.568 -3.263 -0.329", "Si 2.050 -0.229 -1.833", "Si 1.566 -0.422 1.864", "F -1.458 -0.198 -2.251", "F -2.152 -2.250 2.730", "O 0.322 2.994 -0.088", "O -0.489 2.284 -2.655", "O -1.048 2.118 2.152", "H -1.727 0.471 1.804", "H -2.181 1.128 -0.510", "H -2.689 -1.401 -0.665", "H 0.006 -3.718 -1.631", "H 1.950 -3.810 -0.224", "H -0.244 -3.891 0.749", "H 2.329 1.231 -1.753", "H 1.566 -0.530 -3.206", "H 3.353 -0.931 -1.654", "H 1.920 1.020 1.967", "H 0.710 -0.766 3.031", "H 2.835 -1.193 1.997", "H -2.103 -1.385 2.113", "H 1.246 2.704 -0.042", "H 0.021 2.729 -0.991", "H -0.889 1.385 -2.597", "H -1.212 2.861 -2.944", "H -0.411 2.172 2.880", "H -0.551 2.422 1.353"], "saddle 2": ["O 0.712 1.328 1.544", "Si 1.101 1.978 0.070", "Si 0.578 -0.666 -1.227", "Si 2.126 -2.164 -0.296", "Si -1.099 -2.247 -1.692", "Si 1.522 -0.552 -3.374", "F 1.573 3.469 0.653", "F -3.002 2.548 2.077", "O -0.748 -0.840 2.119", "O -0.861 2.772 3.167", "O -2.666 0.294 0.512", "H 0.274 0.441 1.635", "H 2.371 1.551 -0.544", "H -0.009 2.406 -0.798", "H 1.655 -2.690 1.025", "H 2.477 -3.384 -1.091", "H 3.437 -1.502 -0.006", "H -2.260 -1.652 -2.423", "H -0.687 -3.426 -2.520", "H -1.679 -2.834 -0.445", "H 0.618 0.127 -4.356", "H 1.888 -1.851 -4.023", "H 2.782 0.256 -3.387", "H -2.103 2.643 2.561", "H -0.497 -1.722 1.804", "H -1.514 -0.565 1.557", "H -0.212 2.248 2.620", "H -0.865 2.357 4.045", "H -2.833 1.123 1.007", "H -2.076 0.554 -0.215"], "intermediate 2": ["O -1.264 1.511 -1.625", "Si -0.587 2.900 -1.115", "Si 0.748 -1.092 1.116", "Si 2.038 -1.843 2.933", "Si -0.035 0.821 2.234", "Si 2.562 -0.101 -0.005", "F -0.349 3.873 -2.402", "F -1.262 -2.549 -2.761", "O -1.921 -2.279 -0.496", "O 0.030 -0.202 -3.117", "O -3.254 0.050 -0.404", "H -0.751 0.847 -2.188", "H 0.753 2.719 -0.528", "H -1.550 3.596 -0.247", "H 1.187 -2.329 4.065", "H 2.978 -0.860 3.565", "H 2.903 -3.009 2.570", "H -0.947 1.664 1.401", "H 0.985 1.784 2.761", "H -0.867 0.454 3.425", "H 3.249 1.044 0.674", "H 2.210 0.430 -1.361", "H 3.647 -1.099 -0.272", "H -1.566 -2.439 -1.744", "H -2.468 -1.444 -0.437", "H -1.088 -2.056 0.015", "H 0.917 -0.297 -2.734", "H -0.391 -1.088 -3.025", "H -3.333 0.354 0.513", "H -2.573 0.638 -0.809"], "saddle 3": ["O 0.583 1.369 -1.207", "Si 0.005 2.676 -1.954", "Si -1.289 -0.203 0.683", "Si -0.527 -0.282 2.903", "Si -3.517 0.504 0.913", "Si -1.497 -2.484 0.167", "F 0.222 3.998 -1.015", "F 3.357 -0.766 -3.765", "O 1.613 -0.980 -2.098", "O 2.575 1.183 0.669", "O 2.630 -1.543 0.373", "H -0.213 0.757 -0.448", "H 0.737 2.967 -3.205", "H -1.459 2.601 -2.163", "H -0.314 1.084 3.468", "H -1.437 -0.985 3.858", "H 0.789 -0.981 2.997", "H -4.331 -0.306 1.868", "H -4.246 0.466 -0.390", "H -3.598 1.916 1.393", "H -2.419 -3.247 1.061", "H -1.998 -2.700 -1.223", "H -0.176 -3.177 0.247", "H 1.952 -1.953 0.932", "H 2.631 -0.846 -3.058", "H 2.618 -0.584 0.617", "H 2.227 1.551 1.495", "H 1.869 1.348 -0.003", "H 1.228 -0.092 -1.881", "H 1.986 -1.291 -1.233"], "the products' complex": ["O -2.441 -0.198 -0.627", "Si -2.736 1.468 -0.528", "Si 0.882 -0.083 1.184", "Si 3.172 0.314 1.497", "Si -0.317 0.757 3.015", "Si 0.510 -2.391 1.025", "F -1.711 1.687 -1.943", "F -3.766 1.243 0.867", "O 1.773 -0.609 -2.456", "O 0.951 2.082 -2.486", "O -0.799 -1.528 -2.322", "H -0.913 -2.467 -2.115", "H -1.813 2.314 0.271", "H -3.878 2.039 -1.289", "H 3.447 1.770 1.635", "H 3.965 -0.204 0.351", "H 3.641 -0.366 2.734", "H -1.741 0.334 2.966", "H 0.277 0.235 4.275", "H -0.265 2.242 3.057", "H -0.931 -2.694 0.821", "H 1.285 -2.996 -0.089", "H 0.942 -3.039 2.293", "H 2.103 -0.887 -3.324", "H 0.006 1.968 -2.258", "H -2.858 -0.714 0.077", "H 1.304 1.164 -2.487", "H 0.442 0.599 -0.055", "H 0.862 -0.992 -2.396", "H -1.393 -1.047 -1.691"]}, "run_times": ["search by a learned potential (OrbMol-v2) plus a model of solvation (30 atoms): 654 s on 32 vCPUs (AMD EPYC).", "convergence of saddles, with the descents to their ends, by B3LYP-D4 in C-PCM water, in PySCF, 7 runs (30 atoms): 155 to 1,175 s each on 16 vCPUs (AMD EPYC, Intel Xeon).", "relaxation of the lowest candidates by B3LYP-D4 in C-PCM water, in PySCF, 4 runs (30 atoms): 329 to 523 s each on 16 vCPUs (AMD EPYC).", "vibrations by B3LYP-D4 in C-PCM water, in PySCF, 7 runs (30 atoms): 578 to 1,318 s each on 32 vCPUs (AMD EPYC, Intel Xeon).", "search by a learned potential (OrbMol-v2) plus a model of solvation, 3 runs (12 to 18 atoms): 27 to 333 s each on 16 vCPUs (AMD EPYC).", "relaxation of the lowest candidates by B3LYP-D4 in C-PCM water, in PySCF (18 atoms): 91 s on 8 vCPUs (AMD EPYC).", "vibrations by B3LYP-D4 in C-PCM water, in PySCF, 2 runs (14 to 18 atoms): 98 to 289 s each on 16 vCPUs (AMD EPYC).", "relaxation of the lowest candidates by B3LYP-D4 in C-PCM water, in PySCF, 4 runs (2 to 14 atoms): 12 to 105 s each on 4 vCPUs (AMD EPYC, Intel Xeon).", "vibrations by B3LYP-D4 in C-PCM water, in PySCF, 3 runs (2 to 12 atoms): 7 to 189 s each on 4 vCPUs (AMD EPYC).", "search by a learned potential (OrbMol-v2) plus a model of solvation, 2 runs (2 to 6 atoms): 11 to 99 s each on 4 vCPUs (AMD EPYC).", "def2-TZVPD single points in PySCF, in four functionals in SMD water, and in ωB97M-V also in C-PCM and a vacuum, 7 runs (30 atoms): 485 to 988 s each on 8 vCPUs (AMD EPYC, Intel Xeon).", "def2-TZVPD single points in PySCF, in four functionals in SMD water, and in ωB97M-V also in C-PCM and a vacuum, 5 runs (2 to 18 atoms): 11 to 226 s each on 4 vCPUs (AMD EPYC, Intel Xeon)."]}